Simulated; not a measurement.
{"formula": "Ag3PSe4", "space_group": "Pmn2_1", "property": "large polarons", "method": {"name": "r²SCAN, by Fröhlich's model and Feynman's solution of it, from the band masses, the Born charges and the vibrations at Γ", "program": "dft", "known_error": "In our tests on six simple semiconductors and halides, the electrons' coupling lay within 20% of the value that follows from measurements in five (listed by Devreese, arXiv:cond-mat/0004497) and was half of it in CuCl (whose measured phonon we took from memory), and holes, edges of d or f bands and compounds of Pb, Bi or Po weren't tested."}, "notes": ["Spin–orbit coupling is left out. Where the edge is made of the p, d or f levels of Se, it can change a mass severalfold, and the other values change with the mass.", "Masses are in electron masses, at the polar phonons' energy from each band edge, and α is the Fröhlich coupling. The model leaves out short-range forces, which can trap a carrier whatever its α.", "Here k is in the reciprocal vectors of the cell that is given.", "The remaining notes are on the crystal's structure and ground state.", "r²SCAN puts Cu's and Ag's filled d levels too high, so such a compound's gap is typically 0.6 to 1.1 eV too narrow, and can close."], "caution": "Some of these results are doubtful; see the notes after them.", "values": {"electron_frohlich_coupling": 0.446, "electron_polaron_binding_meV": 7.0, "electron_polaron_mass_m_e": 0.2, "hole_frohlich_coupling": 1.18, "hole_polaron_binding_meV": 19, "hole_polaron_mass_m_e": 1.4, "mean_longitudinal_polar_phonon_meV": 16}, "structure": {"cell": {"a": 7.957, "b": 7.346, "c": 6.675}, "sites": [["Ag", "2a", 0, 0.1626, 0], ["Ag", "4b", 0.2045, 0.2793, 0.3771], ["P", "2a", 0, 0.7986, 0.4069], ["Se", "2a", 0, 0.0644, 0.5688], ["Se", "2a", 0, 0.811, 0.0736], ["Se", "4b", 0.225, 0.6372, 0.5024]], "relaxed_in": "r²SCAN", "starting_structure": "a calculated one from the Materials Project"}, "ground_state": {"method": "r²SCAN", "program": "dft", "energy_above_hull_meV_per_atom": 2, "magnetic_order": "none"}, "notes_on_the_results": {"notes": ["ε∞ is 8.22 and ε₀ is 11.3, and 1/ε∞ − 1/ε₀, as a mean over directions, is 0.0332. The longitudinal polar modes that screen most lie between 7 and 50 meV. One mean stands for them only roughly.", "Electrons, at Γ: the conductivity mass is 0.18, and α uses ⟨√m⟩² = 0.18. Summed over the polar modes, α is 0.45, and with a mean phonon of 16 meV the length √(ħ/2mω) is 36.7 Å. The polaron is bound by 7.0 meV, and its mass is 0.20.", "Holes, at a point near k = (0, 0, 0.37): the conductivity mass is 1.0, and α uses ⟨√m⟩² = 1.3. Summed over the polar modes, α is 1.18, and with a mean phonon of 15 meV the length √(ħ/2mω) is 13.8 Å. The polaron is bound by 18.5 meV, and its mass is 1.4. With the band's anisotropy, the coupling is taken to add to the polaron's mass as α = 1.55 would in a round band. By direction and band, the masses run from about 0.49 to 5.7 or more, so one mass stands for them only roughly.", "The lowest vibration at Γ, at 18 cm⁻¹, is too near zero to tell whether the crystal would distort.", "With so narrow a calculated gap, ε∞ and a light band's mass can be far off, and the polarons' values with them.", "The remaining notes are on the crystal's structure and ground state.", "The crystal's relaxation moved far from the starting structure."]}, "run_times": {"this_property": ["r²SCAN DFPT Γ-point phonons, permittivity and Born charges with their ground state (16 atoms, 72 k-points, 1,200-point k-mesh for the field's response in a reduced basis): 45 min on 16 vCPUs (Intel Xeon).", "r²SCAN single point with band energies, 2 runs (16 atoms, 72 k-points): 31 s (bands at 106 k-points) and 44 s (bands at 56 k-points) on 16 vCPUs.", "r²SCAN single point with band energies (16 atoms, 72 k-points, bands at 1 k-point): 41 s on 4 vCPUs (AMD EPYC).", "Together these used 12 vCPU-hours."]}}